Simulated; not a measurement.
{"formula": "WO3", "space_group": "P-1", "property": "point defect", "of": {"defect": "interstitial W"}, "method": {"name": "HSE06 supercell at one k-point, with the atoms held where r²SCAN left them after a search in PBEsol, and corrected for its size", "program": "VASP 6.6.1, with our DFT code for the band gap and the permittivities, and pydefect 0.10.1 for the correction", "known_error": "This sort of defect wasn't checked systematically, but donors' levels deeper than 0.1 eV were 0.3 eV from measured ones on average, and anion vacancies' 0.5 eV."}, "notes": ["Charges from +6 to +2 were calculated, in a supercell of 64 atoms whose images lie 10.5 Å apart. There, at one mean-value k-point, away from Γ, VASP relaxed twelve defect structures with PBEsol, and then, with r²SCAN, the best at each charge that the defect held. A relaxation stops, often at its first step in the second functional, once it is predicted to gain under 4 meV more in the first or 8 meV in the second, and that gain is counted. One that runs out of steps may have up to 50 meV left. The size correction (after Kumagai and Oba) uses a static permittivity of 11 to 79 by axis.", "Only its likeliest places were calculated, so a lower one may have been missed. Only the nearest neighbours are listed, so longer bonds may be left out.", "In such a compound of W, HSE06's gap may be too wide as well as too narrow, and the levels' depths err with it.", "The remaining notes are on the crystal's structure and ground state.", "The gap in r²SCAN is typically 20 to 30% too narrow, by our tests."], "caution": "Some of these results are doubtful; see the notes after them.", "values": {"host_band_gap_eV": 2.97, "stable_charges": null, "transition_levels": [{"charges": "+6/+5", "above_valence_band_eV": null, "below_conduction_band_eV": null}, {"charges": "+5/+4", "above_valence_band_eV": null, "below_conduction_band_eV": null}, {"charges": "+4/+3", "above_valence_band_eV": null, "below_conduction_band_eV": null}, {"charges": "+3/+2", "above_valence_band_eV": null, "below_conduction_band_eV": null}, {"charges": "+2/+1", "above_valence_band_eV": null, "below_conduction_band_eV": null}, {"charges": "+1/0", "above_valence_band_eV": null, "below_conduction_band_eV": null}]}, "structure": {"cell": {"a": 7.361, "b": 7.525, "c": 7.734, "alpha": 89.02, "beta": 89.31, "gamma": 89.33}, "sites": [["W", "2i", 0.2429, 0.022, 0.284], ["W", "2i", 0.2488, 0.5244, 0.2167], ["W", "2i", 0.2514, 0.5292, 0.7192], ["W", "2i", 0.257, 0.0267, 0.7815], ["O", "2i", -0.0001, 0.9667, 0.2828], ["O", "2i", 0.0019, 0.4663, 0.7805], ["O", "2i", 0.2178, 0.5351, 0.4947], ["O", "2i", 0.2154, 0.0342, 1.0052], ["O", "2i", 0.2169, 0.2586, 0.276], ["O", "2i", 0.214, 0.7588, 0.7693], ["O", "2i", 0.2855, 0.7589, 0.2246], ["O", "2i", 0.2835, 0.2585, 0.731], ["O", "2i", 0.2823, 0.488, 0.9947], ["O", "2i", 0.2843, 0.9871, 0.5054], ["O", "2i", 0.4979, 0.4655, 0.282], ["O", "2i", 0.4996, 0.0331, 0.2153]], "relaxed_in": "r²SCAN", "starting_structure": "a measured one from the Crystallography Open Database"}, "ground_state": {"method": "r²SCAN", "program": "our DFT code", "energy_above_hull_meV_per_atom": 0, "magnetic_order": "none"}, "notes_on_the_results": {"notes": ["VASP then ran HSE06 on two of the defect's structures and on the perfect cell, with the atoms held. Those are the states that were stable in r²SCAN or might become so, and the hybrid hasn't tested any other charge. The valence-band top is the perfect cell's highest level, moved by r²SCAN's step from its k-point to the true top, and the gap of 3.0 eV is HSE06's by our DFT code. These values leave out spin–orbit coupling, which narrows the ground state's gap by 0.05 eV.", "As the Fermi level rises through the gap, the defect's charge seems to go from +6 to +5, then +4, then +3, then +2, then +1, then 0. (+6/+5) isn't settled: at a charge of +5, no state was found that holds its electron, but with a calculated band mass of 0.52 free-electron masses that would be bound too tightly for a hydrogen-like model. (+5/+4) isn't settled: at a charge of +5, no state was found that holds its electron, but with a calculated band mass of 0.52 free-electron masses that would be bound too tightly for a hydrogen-like model. (+4/+3) isn't settled: at a charge of +4, a further electron may well be held like the one before it, but this method can't show by how much. (+3/+2) isn't settled: at a charge of +3, a further electron may well be held like the one before it, but this method can't show by how much. (+2/+1) isn't settled: at a charge of +2, a further electron may well be held like the one before it, but this method can't show by how much. (+1/0) isn't settled: at a charge of +1, a further electron may well be held like the one before it, but this method can't show by how much. It isn't known whether the defect can turn negative.", "Counting from the valence-band top, the study from r²SCAN's energies, in the same gap, has (+6/+5) not settled; (+5/+4) not settled; (+4/+3) not settled; (+3/+2) not settled; (+2/+1) not settled; (+1/0) not settled. Not all of that study's levels are settled.", "At a charge of +6, it has 6 O at 1.86 to 2.12 Å, and 4 O atoms have moved 0.6 to 0.8 Å towards it.", "At a charge of +5, HSE06 leaves a force of 1.4 eV/Å, net of any in the perfect cell, on an atom of a localised state that misses being stable by 0.48 eV, so that state might gain up to some tenths of an eV by relaxing.", "Where W has a partly filled d or f shell, its levels are less sure, since its structures and spins are r²SCAN's, and a hybrid too can misplace such a shell. At a charge of +6 the correction for the cell's size is 1.9 eV. It takes the charge as a point, and hasn't been tested here at so high a charge, so what rests on that state is less sure than usual.", "These further numbers aren't settled. By HSE06's own states, at +6 and +5, (+6/+5) lies 0.23 eV inside the conduction band. The energy of so spread an electron depends on the cell. At its one k-point, the perfect crystal's lowest empty level lies 0.30 eV above the conduction-band bottom, and the electron gains up to 0.15 eV by exchange with itself."]}, "run_times": {"this_property": ["Our DFT code, r²SCAN single point (32 atoms, 3×3×3 k-mesh): 17 s on 4 vCPUs (Intel Xeon 6975P-C).", "Our DFT code, HSE06 single point (32 atoms, 3×3×3 k-mesh): 2.1 min on 32 vCPUs (AMD EPYC).", "Our DFT code, r²SCAN single point with band energies (32 atoms, 48 k-points, bands at 4 k-points): 31 s on 16 vCPUs (Intel Xeon).", "Our DFT code, r²SCAN DFPT Γ-point phonons, permittivity and Born charges with their ground state (32 atoms, 36 k-points, further k-points of its own for the field's response): 4.0 min on 16 vCPUs (AMD EPYC).", "pydefect, finite-size charge corrections, 17 runs: 2 to 3 s each on 4 vCPUs (AMD EPYC), summing to 35 s.", "Its runs, timed or not, include those on the perfect crystal, and the semilocal search for the defect's structures."]}}